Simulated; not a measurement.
{"formula": "CoO", "space_group": "Fm-3m", "property": "the elastic constants, and the bulk, shear and Young's moduli", "method": {"name": "small strains, starting from the crystal as relaxed in revTPSS", "program": "VASP 6.6.1", "run_in": "revTPSS", "as_run": ["VASP strained the relaxed crystal, in revTPSS."], "in_general": "The cell is strained slightly along each independent direction, its atoms are relaxed, and the elastic constants are read from the stresses, in the ground state's own method and magnetic order. The moduli are Hill's means for a dense polycrystal at 0 K. They say how a perfect crystal gives at first, and nothing of when it yields or breaks. Our DFT code, VASP or ABINIT gives the forces and stresses, and our own scripts fit the constants to them. Outside our DFT code they also relax the atoms, and they correct VASP's stress for its cutoff."}, "notes": ["VASP strained the relaxed crystal, in revTPSS."], "caution": "Some of these results are doubtful; see the notes after them.", "structure": {"cell": {"a": 4.226}, "sites": [["Co", "4a", 0, 0, 0], ["O", "4b", 0.5, 0.5, 0.5]], "relaxed_in": "revTPSS", "starting_structure": "a measured one from the Crystallography Open Database"}, "values": {"bulk_modulus_in_GPa": null, "shear_modulus_in_GPa": null, "Young's_modulus_in_GPa": null}, "notes_on_the_results": {"notes": ["Stiffness: no reliable result. A strained cell lies 1.1 meV per atom lower than it would if its stress were linear in the strain, so the stresses give no reliable elastic constants. That can happen where a strain lets an open shell's orbitals or spins settle into another state, or where the crystal is near an instability.", "A linear fit to the stresses all the same gives, in GPa, C₁₁ = 320, C₁₂ = 143, C₄₄ = 43.3 (atoms relaxed under strains of about 1%, averaged over magnetic domains). Hill's mean of those gives a bulk modulus of 202 GPa and a shear modulus of 58.0 GPa. These numbers may be far off, and don't count as results."]}, "run_times": {"this_calculation": ["The learned potential PET-OMat, finite-difference Hessian to precondition DFT's relaxation, 5 runs (4 atoms): 1 s each on 4 vCPUs (AMD EPYC), summing to 5 s.", "VASP, revTPSS relaxation in a fixed cell for the elastic constants, 7 runs (4 atoms, 1,372 k-points, spin-polarised, 1 step): 5.7 to 28 min each on 16 vCPUs, summing to 1.9 h.", "Together these used 31 vCPU-hours."]}}